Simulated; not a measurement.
{"formula": "CeNiSnH", "space_group": "Pnma", "property": "band gap", "method": {"name": "HSE06, without phonons or spin–orbit coupling", "program": "dft", "known_error": "In our tests HSE06 closed several narrow gaps, of up to 0.3 eV, and an optical one of 0.75 eV. A zero can also be false where the real crystal has a lower symmetry."}, "notes": ["The run keeps the crystal's symmetry, so it could miss a gap that needs orbitals or charges to order.", "The remaining notes are on the crystal's structure and ground state.", "A measured crystal that otherwise matches it is reported with a distortion to a lower symmetry, which the calculated one lacks.", "r²SCAN leaves the 4f electron of trivalent Ce at the Fermi level, which can make an insulator a metal. A partly filled 4f shell has several states in r²SCAN, and a calculation can end in one that is up to 0.1 eV per atom above the lowest.", "r²SCAN can give a metal moments that are too large, or that the real one lacks, and can choose the wrong order."], "structure": {"cell": {"a": 7.226, "b": 4.414, "c": 8.444}, "sites": [["Ce", "4c", 0.0111, 0.25, 0.192], ["Ni", "4c", 0.281, 0.25, 0.9013], ["Sn", "4c", 0.16, 0.25, 0.5687], ["H", "4c", 0.0639, 0.25, 0.9207]], "relaxed_in": "r²SCAN", "starting_structure": "a measured one, of the deuterated compound, from the Crystallography Open Database"}, "values": {"band_gap_eV": 0.0}, "ground_state": {"method": "r²SCAN", "program": "dft", "energy_above_hull_meV_per_atom": 2, "band_gap_eV": 0.0, "band_gap_with_spin_orbit_eV": 0.0, "magnetic_order": "antiferromagnetic"}, "notes_on_the_results": {"notes": ["The remaining notes are on the crystal's structure and ground state.", "The crystal's relaxation began in space group Pna2_1 with 16 atoms in the primitive cell, and ended within 0.03 Å of the higher symmetry of space group Pnma."]}, "run_times": {"this_property": ["HSE06 single point with band energies (16 atoms, 72 k-points, bands at 14 k-points, spin-polarised): 79 min on 16 vCPUs (AMD EPYC).", "HSE06 single point with band energies (16 atoms, 72 k-points, bands at 14 k-points, spin-polarised): 21 min on 32 vCPUs (AMD EPYC).", "PBEsol+U single point, with its SCF unconverged (16 atoms, 8 k-points, spin-polarised): 79 s on 4 vCPUs (AMD EPYC).", "PBEsol+U single point, 2 runs (16 atoms, 8 k-points, spin-polarised): 26 s to 3.7 min each on 4 vCPUs (AMD EPYC).", "PBEsol+U search for the lowest filling of the orbitals (16 atoms, 8 k-points, spin-polarised, light settings): 1.9 min on 4 vCPUs (AMD EPYC).", "Together these used 33 vCPU-hours."]}}